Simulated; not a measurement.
{"formula": "Tm2Cu(SO4)2(TeO3)2", "space_group": "P-1", "property": "band gap", "method": {"name": "HSE06, without phonons or spin–orbit coupling, but for the values that name the coupling", "program": "our DFT code", "known_error": "In our tests on nine magnetic oxides of copper, HSE06's gap was always wider than the measured one, by 1.4 eV on average."}, "notes": ["Whether the gap is direct is judged in the zone of the magnetic cell, which is twice as large as the crystal's primitive cell and folds its bands.", "Real 4f levels can lie within the gap, and absorb light below it.", "Excitations within a partly filled d shell can absorb light far below this gap.", "That is with the moments along c, and is only an estimate, since a magnet's band edges may be other states in the two methods.", "The remaining notes are on the crystal's structure and ground state.", "Tm is calculated as trivalent, with its 4f electrons held in the core, so their moment and levels are left out. Its PAW file is pslibrary's, regenerated with an added f projector that was set by agreement with VASP.", "Tm's empty 4f level may really lie below the conduction band, and narrow the gap.", "The ground state's values with spin–orbit coupling are our DFT code's without it, plus the changes that VASP finds in r²SCAN, since our DFT code can't add it with our PAW files that hold 4f electrons in the core.", "r²SCAN can choose the wrong magnetic order, or give one to a crystal that really has none."], "values": {"band_gap_eV": 4.33, "gap_type": "indirect, but nearly direct", "least_direct_gap_eV": 4.36, "band_gap_with_spin_orbit_eV": 4.32, "sizes_of_the_largest_moments_within_atomic_spheres_μB": {"Cu": 0.76}}, "structure": {"cell": {"a": 5.127, "b": 7.77, "c": 8.042, "alpha": 62.46, "beta": 74, "gamma": 85.08}, "sites": [["Tm", "2i", 0.0657, 0.251, 0.5212], ["Cu", "1a", 0, 0, 0], ["Te", "2i", 0.4934, 0.7253, 0.1554], ["S", "2i", 0.2586, 0.7471, 0.7483], ["O", "2i", 0.1441, 0.7423, 0.9379], ["O", "2i", 0.1476, 0.585, 0.7354], ["O", "2i", 0.1763, 0.9237, 0.5915], ["O", "2i", 0.2491, 0.5575, 0.3911], ["O", "2i", 0.2513, 0.9273, 0.16], ["O", "2i", 0.2708, 0.1879, 0.7518], ["O", "2i", 0.4433, 0.2607, 0.2898]], "relaxed_in": "r²SCAN", "starting_structure": "a measured one from the Crystallography Open Database"}, "ground_state": {"method": "r²SCAN", "program": "our DFT code", "energy_above_hull_meV_per_atom": 0, "band_gap_eV": 1.64, "band_gap_with_spin_orbit_eV": 1.63, "magnetic_order_without_4f_moments": "antiferromagnetic"}, "notes_on_the_results": {"notes": ["The gap with spin–orbit coupling is HSE06's, less the 0.01 eV that the coupling takes from the gap in VASP's r²SCAN on this structure."]}, "run_times": {"this_property": ["Our DFT code, HSE06 single point with band energies (42 atoms, 18 k-points, bands at 7 k-points, spin-polarised): 15 min on 32 vCPUs (AMD EPYC)."]}}